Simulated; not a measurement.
{"formula": "LaYNb", "space_group": "P4/nmm", "property": "relaxed structure and formation energy", "method": {"name": "r²SCAN", "program": "dft", "known_error": "On alloys and other crystals with few anions or none in our tests, it missed measured formation enthalpies by 0.05 eV per atom and volumes by 1.5% on average. Its competing phases and elements may have used any of our builds. Put on one zero, their energies agreed within 0.13 meV per atom in nine of ten, but about one magnetic run in fifty ended in another state."}, "notes": ["A learned potential took the relaxation's first steps, and DFT finished it. No distortion of lower symmetry was looked for, except any that an order of spins or orbitals brings, so the crystal may be unstable against one.", "The hull is built from a list of measured and predicted phases of these elements, in the same method. Most of those were relaxed by a learned potential and then loosely by DFT, which in a few left the potential's cell as it was.", "In our tests the cohesive energies of 22 transition metals missed by 0.4 eV per atom on average, and a compound carries its elements' errors in proportion.", "The states at the Fermi level are averaged over about 0.1 eV.", "Our list of phases has no other structure of this formula, so none was compared.", "r²SCAN can give a metal moments that are too large, or that the real one lacks, and can choose the wrong order."], "caution": "Some of these results are doubtful; see the notes after them.", "structure": {"origin_choice": 2, "cell": {"a": 3.586, "c": 13.561}, "sites": [["La", "2c", 0.25, 0.25, 0.1014], ["Y", "2c", 0.25, 0.25, 0.6947], ["Nb", "2c", 0.25, 0.25, 0.4575]], "relaxed_in": "r²SCAN", "before_relaxation": {"source": "a calculated one from the Alexandria database", "space_group": "P4/nmm", "origin_choice": 2, "cell": {"a": 3.546, "c": 13.692}, "sites": [["La", "2c", 0.25, 0.25, 0.1004], ["Y", "2c", 0.25, 0.25, 0.6928], ["Nb", "2c", 0.25, 0.25, 0.4546]]}}, "values": {"formation_energy_eV_per_atom": 0.121, "energy_above_hull_meV_per_atom": 121, "cohesive_energy_eV_per_atom": 4.71, "band_gap_eV": 0.0, "states_at_fermi_level_per_eV_per_atom": 1.09, "unenhanced_sommerfeld_coefficient_mJ_per_K2_per_mol_of_atoms": 2.56, "density_g_per_cm3": 6.11, "volume_Å3_per_atom": 29.06, "magnetic_order": "ferromagnetic", "kind_of_order_is_decided_in_this_method": false, "net_moment_μB_per_formula_unit": 0.4, "dimensions_of_bonding": 3, "is_polar": false, "nearest_neighbours_Å": {"Nb–Nb": 2.79, "Y–Nb": 3.22, "La–La": 3.59}, "neighbours": {"La": "8 La (4 at 3.59 and 4 at 3.74 Å) and 4 Y at 3.75 Å [cuboctahedron]", "Y": "5 Nb (1 at 3.22 and 4 at 3.27 Å), 4 Y at 3.59 Å and 4 La at 3.75 Å", "Nb": "4 Nb at 2.79 Å and 5 Y (1 at 3.22 and 4 at 3.27 Å)"}, "lowest_mixture_of_other_formulas": [{"formula": "La", "share_of_atoms": 0.333}, {"formula": "Nb", "share_of_atoms": 0.333}, {"formula": "Y", "share_of_atoms": 0.333}], "energy_above_that_mixture_meV_per_atom": 121}, "notes_on_the_results": {"notes": ["The formation energy is relative to double hcp La, hcp Y (ferromagnetic in r²SCAN, unlike the real metal; the moments lower that metal by about 40 meV per Y atom) and bcc Nb.", "The magnetic order is undecided, since the lowest states are too close to rank with confidence."]}, "run_times": {"relaxation_and_ground_state": ["The learned potential PET-MAD, first guess at the structure, which DFT may not use (6 atoms): 17 s on 4 vCPUs (Intel Xeon).", "r²SCAN single point, 11 runs: from 8 s (6 atoms, 196 k-points, light settings) to 60 s (12 atoms, 98 k-points, spin-polarised, light settings) on 4 vCPUs, summing to 5.4 min.", "r²SCAN single point, 3 runs (spin-polarised): from 15 s (12 atoms, 256 k-points) to 3.4 min (24 atoms, 72 k-points, light settings) on 16 vCPUs (AMD EPYC), summing to 4.0 min.", "r²SCAN relaxation (6 atoms, 256 k-points, spin-polarised, 7 steps): 24 s on 16 vCPUs (AMD EPYC).", "r²SCAN single point with band energies (6 atoms, 512 k-points, bands at 141 k-points, spin-polarised): 27 s on 16 vCPUs (AMD EPYC).", "Together these used 1.7 vCPU-hours."]}}